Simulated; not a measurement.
{"film": "amorphous SiO₂ with one OH group to six Si", "gas": "HCl", "bond": "Si–O", "reaction": "Si–O + HCl → Si–Cl + H–O", "method": "Plane-wave PAW DFT in VASP 6.6.1, at Γ, in fixed periodic cells with one molecule and no spin. The learned potential PET-MAD, with D3(BJ), proposed paths from each bond's roomiest sides, chose the bonds that DFT repeats, and chose the optimiser's steps. r²SCAN+rVV10 converged every minimum and saddle on its own forces at 400 eV, and relaxed down both sides of each saddle. Vibrations, and the energies that an outcome or a doubt quotes, are also at those settings. The other energies are single points at those structures, at 600 eV and with harder PAW datasets for most non-metals, in r²SCAN+rVV10, r²SCAN, rev-vdW-DF2 and PBE0-D3(BJ), of which the last three may prefer other structures. The top and the products were also tried as a triplet and with opposed spins, in r²SCAN+rVV10.", "cells": "The film is modelled by 5 periodic cells, with no surface, which were chosen from 12 for a low energy and a wide gap. Each was built from chosen groups, with no dangling bond, by Wooten, Winer and Weaire's bond switching on our own rough springs, at a chosen 2.15 g/cm³, so its chemistry is assumed, and a deposited film has more defects. The learned potential PET-MAD-S 1.6 then relaxed each, with or without a brief anneal, and kept whichever of 60 or more local disturbances lowered it, and r²SCAN+rVV10 relaxed it to zero stress. This record uses 3 of them, with their atoms relaxed again in VASP.", "atoms_in_a_cell": {"Si": 36, "O": 75, "H": 6}, "check_against_measurements": "These reactions missed our check against the literature, which is thin, and covers only H₂O and H₂ at Si–O, Ge–O, Si–Si and Si–N. With zero-point energies, r²SCAN+rVV10's lowest energies of reaction were 0.5 to 1.6 eV under four measured enthalpies, in silica, a sodium silicate and amorphous silicon, with one sign right. That mean error of 1.1 eV, or 530% of their size, misses both our first mark of 35% and the looser 0.3 eV that replaced it. Looking afterwards, we found each measured value between our lowest and typical ones, so these quickly made cells' most strained bonds are probably weaker than those that such measurements see. Only two of three measured orders were right, as H₂ came out harder to free from silicon than from its nitride. Two barriers met their mark of 25% on average, which says little: H₂'s release from silicon was 36% too high, and SiO₂'s typical barrier for H₂O matched a value that a model only extrapolates from the growth of cracks.", "known_errors": "In 14 such reactions of small molecules, all four functionals put the top too low against CCSD(T), by 0.16 to 0.23 eV on average (12 to 18%). So their agreement doesn't bound the error, and a rate may be 10³ to 10⁴ times too high at 25 °C, though tunnelling would raise the true one. Their energies of reaction were 0.03 to 0.05 eV off (4 to 8%). At 26 bonds in films, none of them a sulphide or selenide, our second DFT code agreed in r²SCAN+rVV10 to about 0.01 eV (1 to 2%). So did a 2×2×2 mesh, but for In₂O₃ and silicon's Si–Si, where it was 0.05 to 0.08 eV higher (3 to 13%). The search can miss the molecule's lowest pose near a bond, which leaves a barrier too low. The rest is by the learned potential. In a cell twice as wide, tops moved by 0.05 eV on average (3%) and products by 0.08 eV (13%), mostly down. The choice of random bonds leaves a typical value unsure by about 0.2 eV (11% of a top, and 27% of an energy of reaction), and a lowest value depends on these cells' few most strained bonds. In eight cases of silicon's compounds with no metal, a search with twice the effort moved no lowest or median top or energy of reaction by over 0.07 eV (7% of their mean size).", "definitions": "The molecule H–Y splits across one of the film's bonds M–X, to give M–Y and X–H. Here M is Si, X is O, and Y is the molecule's Cl. Energies over the free gas include the strain of making room in a cell of fixed volume, which a surface would spare, and which can outweigh the bonds' own energies in a dense film or for a large molecule. The molecule reacts alone, inside the film. A second molecule, a surface, a charge or a radical can lower the barrier greatly. Other reactions, as where H goes to an atom that isn't bonded to M, weren't searched, and may be easier or end lower. These products too may lie lower once they have moved further apart. The top is the path's highest saddle, and the barrier counts from the lowest minimum found before it, which is usually the intact molecule near the bond or bound to M. Its way through the film to that minimum isn't included, and may be the slower step. The potential also proposed other forms of the molecule and of the products near the path's two ends, and the ways between those and the path weren't followed. The energy of reaction is that of the products' lowest form found. Where the film relaxed lower once the gas was taken away, energies count from that. Rates are for one bond, by harmonic transition-state theory, with no tunnelling or back reaction. Only the molecule, M, X and X's own H vibrate, none more softly than 60 cm⁻¹. A prefactor goes with the barrier as given, and so holds the zero-point term. The rate at 1 bar is the rate once there times the chance that a molecule is there, in equilibrium with an ideal gas, and free energies have each gas at 1 bar. The film needn't last at these temperatures.", "search": "The cells have 414 such bonds. The potential searched 24 at random, and 24 more whose tops or products were their cell's lowest in a quicker look at the rest. At the random ones it found a saddle at 21, products that didn't last at 2 and no path at 1. Those counts aren't DFT's. At each bond with a barrier the potential then tried eight more poses of the intact molecule, and any in which the film had moved far or settled was passed over. DFT relaxed the lowest if it looked likely to add at least 0.08 eV and a tenth to the barrier, beyond any lasting change of the film at the path's start. ", "summary_eV": {"the lowest top over the free gas": {"r²SCAN+rVV10": 0.63, "r²SCAN": 0.89, "rev-vdW-DF2": 0.59, "PBE0-D3(BJ)": 0.68, "note": "The path's stretches weren't all joined by saddles' own descents, so it may have a further hump."}, "the barrier at the bond with the lowest top": {"r²SCAN+rVV10": 1.06, "r²SCAN": 1.08, "rev-vdW-DF2": 1.05, "PBE0-D3(BJ)": 1.11, "note": "The path's stretches weren't all joined by saddles' own descents, so it may have a further hump."}, "the lowest energy of reaction": {"r²SCAN+rVV10": -0.24, "r²SCAN": 0.03, "rev-vdW-DF2": -0.28, "PBE0-D3(BJ)": -0.21}, "a typical top over the free gas": {"r²SCAN+rVV10": 1.61, "r²SCAN": 1.91, "rev-vdW-DF2": 1.65, "PBE0-D3(BJ)": 1.7, "note": "It's over 3 bonds. M and X stay bonded at 1 of them. A doubt at one of them: With the gas taken from the path's start, the film relaxes to a form 0.18 eV over its first, so energies over the bare film may be too high by as much, and the barrier off by as much."}, "a typical barrier": {"r²SCAN+rVV10": 1.8, "r²SCAN": 1.85, "rev-vdW-DF2": 1.8, "PBE0-D3(BJ)": 1.86, "note": "It's over 3 bonds. M and X stay bonded at 1 of them. A doubt at one of them: With the gas taken from the path's start, the film relaxes to a form 0.18 eV over its first, so energies over the bare film may be too high by as much, and the barrier off by as much."}, "a typical energy of reaction": {"r²SCAN+rVV10": 0.68, "r²SCAN": 0.99, "rev-vdW-DF2": 0.66, "PBE0-D3(BJ)": 0.75, "note": "It's over 3 bonds. M and X stay bonded at 1 of them. A doubt at one of them: With the gas taken from the path's start, the film relaxes to a form 0.18 eV over its first, so energies over the bare film may be too high by as much, and the barrier off by as much."}}, "methods_agree_on": {"the sign of the lowest energy of reaction": false, "the sign of a typical energy of reaction": true, "the order of the bonds' tops": true, "the order of their energies of reaction": true}, "bonds": [{"cell": 1, "atoms_M_and_X": [13, 50], "chosen_for": "being typical", "outcome": "The path has one saddle. M and X stay bonded in the products.", "over_the_free_gas_and_the_bare_film_eV": {"before the top": {"r²SCAN+rVV10": 0.09, "r²SCAN": 0.4, "rev-vdW-DF2": 0.16, "PBE0-D3(BJ)": 0.19}, "top": {"r²SCAN+rVV10": 1.53, "r²SCAN": 1.85, "rev-vdW-DF2": 1.51, "PBE0-D3(BJ)": 1.63}, "products": {"r²SCAN+rVV10": 1.07, "r²SCAN": 1.38, "rev-vdW-DF2": 1.04, "PBE0-D3(BJ)": 1.13}}, "barrier_eV": {"r²SCAN+rVV10": 1.44, "r²SCAN": 1.44, "rev-vdW-DF2": 1.35, "PBE0-D3(BJ)": 1.44}, "r²SCAN+rVV10": {"zero-point_energies_to_add_eV": {"before the top": 0.07, "top": 0.13, "products": 0.15}, "top's_imaginary_wavenumber_with_the_rest_of_the_film_held_per_cm": 157, "bare_film": {"M's_neighbours_Å": "O 1.59, O 1.60, O 1.62, O 1.63", "X's_neighbours_Å": "Si 1.59, Si 1.59", "angles_at_X_from_M_degrees": [172], "distances_Å": {"M–X": 1.59}, "Bader_charges": {"M": 3.27, "X": -1.64}, "gap_at_Γ_eV": {"r²SCAN+rVV10": 6.21, "PBE0-D3(BJ)": 8.26}}, "before the top": {"distances_Å": {"M–X": 1.59, "M–Y": 3.28, "Y–H": 1.29, "X–H": 3.21}, "Bader_charges": {"M": 3.27, "X": -1.65, "Y": -0.36, "H": 0.35}, "Y's_neighbours_Å": "H 1.29", "gap_at_Γ_eV": {"r²SCAN+rVV10": 5.73, "PBE0-D3(BJ)": 7.6}}, "top": {"distances_Å": {"M–X": 1.81, "M–Y": 2.47, "Y–H": 2.3, "X–H": 0.99}, "Bader_charges": {"M": 3.22, "X": -1.52, "Y": -0.73, "H": 0.68}, "gap_at_Γ_eV": {"r²SCAN+rVV10": 5.27, "PBE0-D3(BJ)": 7.05}}, "products": {"distances_Å": {"M–X": 1.82, "M–Y": 2.22, "Y–H": 3.63, "X–H": 0.98}, "Bader_charges": {"M": 3.22, "X": -1.53, "Y": -0.74, "H": 0.69}, "Y's_neighbours_Å": "Si 2.22", "gap_at_Γ_eV": {"r²SCAN+rVV10": 5.68, "PBE0-D3(BJ)": 7.52}}, "atoms_about_M_at_the_top_Å": "Si(M) 0.00 0.00 0.00; O -0.73 1.39 -0.31; O -0.18 -1.33 -0.91; O 1.60 0.38 -0.32; O(X) 0.47 -0.40 1.70; H(H) -0.03 -1.24 1.84; Cl(Y) -2.12 -0.80 0.98; Si 0.92 -2.53 -1.05; Si 0.19 0.44 3.18; H -3.11 0.86 0.55; O 1.09 -3.17 0.43; O -0.52 1.84 2.92; O -3.67 1.54 0.10; O -0.68 -0.68 3.87; O 1.64 0.73 3.80; O 0.14 -4.03 2.64", "rates": {"25 °C": {"log10_prefactor_per_s": 11.3, "log10_rate_once_there_per_s": -13.0, "log10_rate_at_1_bar_per_s": -22.9, "its_range_over_the_methods": [-28.2, -22.5], "free_energy_of_reaction_eV": 1.67}, "400 °C": {"log10_prefactor_per_s": 11.8, "log10_rate_once_there_per_s": 1.1, "log10_rate_at_1_bar_per_s": -7.4, "its_range_over_the_methods": [-9.8, -7.2], "free_energy_of_reaction_eV": 2.27}, "900 °C": {"log10_prefactor_per_s": 12.0, "log10_rate_once_there_per_s": 5.8, "log10_rate_at_1_bar_per_s": -2.0, "its_range_over_the_methods": [-3.4, -1.9], "free_energy_of_reaction_eV": 3.04}}}}, {"cell": 1, "atoms_M_and_X": [15, 58], "chosen_for": "being typical", "outcome": "The path has one saddle. The barrier counts from another minimum of the molecule's, which lies 0.03 eV under the path's start.", "over_the_free_gas_and_the_bare_film_eV": {"before the top": {"r²SCAN+rVV10": -0.43, "r²SCAN": -0.19, "rev-vdW-DF2": -0.4, "PBE0-D3(BJ)": -0.43}, "top": {"r²SCAN+rVV10": 1.65, "r²SCAN": 1.94, "rev-vdW-DF2": 1.71, "PBE0-D3(BJ)": 1.72}, "products": {"r²SCAN+rVV10": 0.46, "r²SCAN": 0.77, "rev-vdW-DF2": 0.46, "PBE0-D3(BJ)": 0.54}}, "barrier_eV": {"r²SCAN+rVV10": 2.08, "r²SCAN": 2.13, "rev-vdW-DF2": 2.11, "PBE0-D3(BJ)": 2.15}, "r²SCAN+rVV10": {"zero-point_energies_to_add_eV": {"before the top": 0.05, "top": 0.11, "products": 0.13}, "top's_imaginary_wavenumber_with_the_rest_of_the_film_held_per_cm": 18, "bare_film": {"M's_neighbours_Å": "O 1.60, O 1.61, O 1.61, O 1.64", "X's_neighbours_Å": "Si 1.60, Si 1.62", "angles_at_X_from_M_degrees": [150], "distances_Å": {"M–X": 1.6}, "Bader_charges": {"M": 3.27, "X": -1.64}, "gap_at_Γ_eV": {"r²SCAN+rVV10": 6.21, "PBE0-D3(BJ)": 8.26}}, "before the top": {"distances_Å": {"M–X": 1.6, "M–Y": 5.35, "Y–H": 1.3, "X–H": 5.31}, "Bader_charges": {"M": 3.27, "X": -1.64, "Y": -0.36, "H": 0.36}, "Y's_neighbours_Å": "H 1.30", "gap_at_Γ_eV": {"r²SCAN+rVV10": 5.91, "PBE0-D3(BJ)": 7.75}}, "top": {"distances_Å": {"M–X": 1.81, "M–Y": 2.37, "Y–H": 1.87, "X–H": 1.03}, "Bader_charges": {"M": 3.21, "X": -1.53, "Y": -0.72, "H": 0.64}, "gap_at_Γ_eV": {"r²SCAN+rVV10": 5.34, "PBE0-D3(BJ)": 7.18}}, "products": {"distances_Å": {"M–X": 2.91, "M–Y": 2.03, "Y–H": 3.77, "X–H": 0.97}, "Bader_charges": {"M": 3.2, "X": -1.46, "Y": -0.74, "H": 0.66}, "Y's_neighbours_Å": "Si 2.03", "gap_at_Γ_eV": {"r²SCAN+rVV10": 6.16, "PBE0-D3(BJ)": 8.1}}, "atoms_about_M_at_the_top_Å": "Si(M) 0.00 0.00 0.00; O -1.23 1.04 0.04; O 0.77 0.33 1.41; O 1.27 0.36 -0.98; O(X) -0.53 -1.63 0.58; H(H) -1.26 -1.73 -0.14; Cl(Y) -1.20 -0.92 -1.82; H 1.32 -0.18 -2.57; Si -1.49 2.31 -0.94; Si 0.36 0.24 2.96; Si 0.19 -3.18 0.71; O 1.62 -2.96 1.35; O 0.36 -3.69 -0.80; O -0.87 -3.96 1.62; O -0.26 -2.16 -4.33; O -2.75 -2.26 -3.82", "rates": {"25 °C": {"log10_prefactor_per_s": 10.6, "log10_rate_once_there_per_s": -24.6, "log10_rate_at_1_bar_per_s": -24.9, "its_range_over_the_methods": [-29.6, -24.9], "free_energy_of_reaction_eV": 1.03}, "400 °C": {"log10_prefactor_per_s": 10.9, "log10_rate_once_there_per_s": -4.7, "log10_rate_at_1_bar_per_s": -8.3, "its_range_over_the_methods": [-10.5, -8.3], "free_energy_of_reaction_eV": 1.6}, "900 °C": {"log10_prefactor_per_s": 10.9, "log10_rate_once_there_per_s": 2.0, "log10_rate_at_1_bar_per_s": -2.6, "its_range_over_the_methods": [-3.9, -2.6], "free_energy_of_reaction_eV": 2.32}}}}, {"cell": 1, "atoms_M_and_X": [15, 102], "chosen_for": "being typical", "outcome": "The path has 2 saddles. The barrier counts from another minimum of the molecule's, which lies 0.04 eV under the path's start.", "over_the_free_gas_and_the_bare_film_eV": {"before the top": {"r²SCAN+rVV10": -0.26, "r²SCAN": -0.02, "rev-vdW-DF2": -0.22, "PBE0-D3(BJ)": -0.24}, "top": {"r²SCAN+rVV10": 1.64, "r²SCAN": 1.94, "rev-vdW-DF2": 1.72, "PBE0-D3(BJ)": 1.74}, "products": {"r²SCAN+rVV10": 0.5, "r²SCAN": 0.81, "rev-vdW-DF2": 0.49, "PBE0-D3(BJ)": 0.59}}, "barrier_eV": {"r²SCAN+rVV10": 1.9, "r²SCAN": 1.96, "rev-vdW-DF2": 1.94, "PBE0-D3(BJ)": 1.98}, "r²SCAN+rVV10": {"zero-point_energies_to_add_eV": {"before the top": 0.04, "top": 0.0, "products": 0.14}, "top's_imaginary_wavenumber_with_the_rest_of_the_film_held_per_cm": 722, "each_step's_start,_saddle_and_end_over_the_path's_start,_at_the_search's_settings,_eV": [[0.0, 1.85, 1.26], [1.26, 1.64, 0.75]], "bare_film": {"M's_neighbours_Å": "O 1.60, O 1.61, O 1.61, O 1.64", "X's_neighbours_Å": "Si 1.64, Si 1.65", "angles_at_X_from_M_degrees": [132], "distances_Å": {"M–X": 1.64}, "Bader_charges": {"M": 3.27, "X": -1.63}, "gap_at_Γ_eV": {"r²SCAN+rVV10": 6.21, "PBE0-D3(BJ)": 8.26}}, "before the top": {"distances_Å": {"M–X": 1.62, "M–Y": 4.9, "Y–H": 1.29, "X–H": 6.55}, "Bader_charges": {"M": 3.27, "X": -1.63, "Y": -0.33, "H": 0.34}, "Y's_neighbours_Å": "H 1.29", "gap_at_Γ_eV": {"r²SCAN+rVV10": 6.0, "PBE0-D3(BJ)": 7.84}}, "top": {"distances_Å": {"M–X": 1.72, "M–Y": 2.58, "Y–H": 1.64, "X–H": 1.17}, "Bader_charges": {"M": 3.24, "X": -1.57, "Y": -0.65, "H": 0.6}, "gap_at_Γ_eV": {"r²SCAN+rVV10": 5.12, "PBE0-D3(BJ)": 6.96}}, "products": {"distances_Å": {"M–X": 3.11, "M–Y": 2.01, "Y–H": 3.57, "X–H": 0.97}, "Bader_charges": {"M": 3.19, "X": -1.47, "Y": -0.75, "H": 0.64}, "Y's_neighbours_Å": "Si 2.01", "gap_at_Γ_eV": {"r²SCAN+rVV10": 5.93, "PBE0-D3(BJ)": 7.84}}, "atoms_about_M_at_the_top_Å": "Si(M) 0.00 0.00 0.00; O -0.26 -1.51 0.46; O -1.28 0.92 -0.32; O 0.72 0.71 1.27; O(X) 1.26 0.32 -1.12; H(H) 0.71 -0.22 -2.01; Cl(Y) -0.71 -0.99 -2.28; Si 0.39 0.36 2.81; Si -1.45 2.26 -1.20; Si 2.66 1.24 -0.97; O 2.37 2.56 -0.13; O -0.82 2.18 -2.69; O 3.73 0.32 -0.19; O 1.64 -0.40 -3.87; O 3.13 1.60 -2.45; O -0.65 0.57 -4.83; Si 0.40 -0.68 -4.87; H 2.52 -0.53 -4.27; O -0.18 -2.18 -4.76; O -2.64 -2.24 -4.09", "rates": {"25 °C": {"log10_prefactor_per_s": 12.1, "log10_rate_once_there_per_s": -20.0, "log10_rate_at_1_bar_per_s": -22.5, "its_range_over_the_methods": [-27.6, -22.5], "free_energy_of_reaction_eV": 1.08}, "400 °C": {"log10_prefactor_per_s": 11.5, "log10_rate_once_there_per_s": -2.7, "log10_rate_at_1_bar_per_s": -7.1, "its_range_over_the_methods": [-9.4, -7.1], "free_energy_of_reaction_eV": 1.65}, "900 °C": {"log10_prefactor_per_s": 11.3, "log10_rate_once_there_per_s": 3.2, "log10_rate_at_1_bar_per_s": -1.7, "its_range_over_the_methods": [-3.0, -1.7], "free_energy_of_reaction_eV": 2.37}}}, "doubts": ["Some of these results are doubtful; see the notes after them."], "notes_on_the_results": {"doubts": ["With the gas taken from the path's start, the film relaxes to a form 0.18 eV over its first, so energies over the bare film may be too high by as much, and the barrier off by as much."]}}, {"cell": 2, "atoms_M_and_X": [35, 48], "chosen_for": "a low top", "outcome": "The path has 2 saddles. With the rest of the film held, the reacting atoms have no unstable vibration at the top, so their softest stands in for it, and any rate is rougher.", "over_the_free_gas_and_the_bare_film_eV": {"before the top": {"r²SCAN+rVV10": -0.43, "r²SCAN": -0.18, "rev-vdW-DF2": -0.47, "PBE0-D3(BJ)": -0.43}, "top": {"r²SCAN+rVV10": 0.63, "r²SCAN": 0.89, "rev-vdW-DF2": 0.59, "PBE0-D3(BJ)": 0.68}, "products": {"r²SCAN+rVV10": 0.16, "r²SCAN": 0.42, "rev-vdW-DF2": 0.21, "PBE0-D3(BJ)": 0.16}}, "barrier_eV": {"r²SCAN+rVV10": 1.06, "r²SCAN": 1.08, "rev-vdW-DF2": 1.05, "PBE0-D3(BJ)": 1.11}, "r²SCAN+rVV10": {"zero-point_energies_to_add_eV": {"before the top": 0.04, "top": 0.09, "products": 0.14}, "each_step's_start,_saddle_and_end_over_the_path's_start,_at_the_search's_settings,_eV": [[0.0, 1.07, 1.0], [0.82, 1.04, 0.67]], "bare_film": {"M's_neighbours_Å": "O 1.61, O 1.61, O 1.61, O 1.64", "X's_neighbours_Å": "Si 1.64, Si 1.64", "angles_at_X_from_M_degrees": [125], "distances_Å": {"M–X": 1.64}, "Bader_charges": {"M": 3.26, "X": -1.63}, "gap_at_Γ_eV": {"r²SCAN+rVV10": 6.28, "PBE0-D3(BJ)": 8.32}}, "before the top": {"distances_Å": {"M–X": 1.64, "M–Y": 3.57, "Y–H": 1.29, "X–H": 4.0}, "Bader_charges": {"M": 3.27, "X": -1.62, "Y": -0.33, "H": 0.33}, "Y's_neighbours_Å": "H 1.29", "gap_at_Γ_eV": {"r²SCAN+rVV10": 6.2, "PBE0-D3(BJ)": 8.15}}, "top": {"distances_Å": {"M–X": 1.76, "M–Y": 2.55, "Y–H": 1.9, "X–H": 1.02}, "Bader_charges": {"M": 3.23, "X": -1.56, "Y": -0.72, "H": 0.67}, "gap_at_Γ_eV": {"r²SCAN+rVV10": 5.27, "PBE0-D3(BJ)": 7.02}}, "products": {"distances_Å": {"M–X": 2.95, "M–Y": 2.03, "Y–H": 2.55, "X–H": 0.97}, "Bader_charges": {"M": 3.2, "X": -1.48, "Y": -0.75, "H": 0.66}, "Y's_neighbours_Å": "Si 2.03", "gap_at_Γ_eV": {"r²SCAN+rVV10": 6.04, "PBE0-D3(BJ)": 8.05}}, "atoms_about_M_at_the_top_Å": "Si(M) 0.00 0.00 0.00; O 0.90 -1.13 0.71; O 0.07 1.55 0.44; O -1.52 -0.41 0.47; O(X) -0.48 -0.36 -1.66; H(H) 0.37 -0.16 -2.20; Cl(Y) 2.00 0.52 -1.49; Si -1.85 -1.17 -2.28; H 0.01 2.16 -2.57; O -1.81 -2.67 -1.75; O -3.18 -0.36 -1.93; O -0.19 2.01 -3.50; O -1.56 -1.13 -3.86", "rates": {"25 °C": {"log10_prefactor_per_s": 10.8, "log10_rate_once_there_per_s": -7.2, "log10_rate_at_1_bar_per_s": -7.4, "its_range_over_the_methods": [-11.4, -7.1], "free_energy_of_reaction_eV": 0.74}, "400 °C": {"log10_prefactor_per_s": 11.0, "log10_rate_once_there_per_s": 3.1, "log10_rate_at_1_bar_per_s": -0.3, "its_range_over_the_methods": [-2.3, 0.0], "free_energy_of_reaction_eV": 1.31}, "900 °C": {"log10_prefactor_per_s": 11.1, "log10_rate_once_there_per_s": 6.5, "log10_rate_at_1_bar_per_s": 2.1, "its_range_over_the_methods": [1.0, 2.3], "free_energy_of_reaction_eV": 2.03}}}, "doubts": ["Some of these results are doubtful; see the notes after them."], "notes_on_the_results": {"doubts": ["The path's stretches weren't all joined by saddles' own descents, so it may have a further hump."]}}, {"cell": 2, "atoms_M_and_X": [35, 110], "chosen_for": "a low top", "outcome": "The path has 2 saddles. The barrier counts from another minimum of the molecule's, which lies 0.04 eV under the path's start. With the rest of the film held, the reacting atoms have no unstable vibration at the top, so their softest stands in for it, and any rate is rougher.", "over_the_free_gas_and_the_bare_film_eV": {"before the top": {"r²SCAN+rVV10": -0.48, "r²SCAN": -0.22, "rev-vdW-DF2": -0.43, "PBE0-D3(BJ)": -0.46}, "top": {"r²SCAN+rVV10": 0.68, "r²SCAN": 0.93, "rev-vdW-DF2": 0.6, "PBE0-D3(BJ)": 0.67}, "products": {"r²SCAN+rVV10": 0.33, "r²SCAN": 0.59, "rev-vdW-DF2": 0.44, "PBE0-D3(BJ)": 0.28}}, "barrier_eV": {"r²SCAN+rVV10": 1.16, "r²SCAN": 1.16, "rev-vdW-DF2": 1.03, "PBE0-D3(BJ)": 1.13}, "r²SCAN+rVV10": {"zero-point_energies_to_add_eV": {"before the top": 0.04, "top": 0.12, "products": 0.13}, "each_step's_start,_saddle_and_end_over_the_path's_start,_at_the_search's_settings,_eV": [[0.0, 0.97, 0.96], [0.96, 1.11, 0.8]], "bare_film": {"M's_neighbours_Å": "O 1.61, O 1.61, O 1.61, O 1.64", "X's_neighbours_Å": "Si 1.61, Si 1.62", "angles_at_X_from_M_degrees": [140], "distances_Å": {"M–X": 1.61}, "Bader_charges": {"M": 3.26, "X": -1.62}, "gap_at_Γ_eV": {"r²SCAN+rVV10": 6.28, "PBE0-D3(BJ)": 8.32}}, "before the top": {"distances_Å": {"M–X": 1.61, "M–Y": 3.65, "Y–H": 1.29, "X–H": 4.23}, "Bader_charges": {"M": 3.27, "X": -1.62, "Y": -0.32, "H": 0.33}, "Y's_neighbours_Å": "H 1.29", "gap_at_Γ_eV": {"r²SCAN+rVV10": 6.28, "PBE0-D3(BJ)": 8.16}}, "top": {"distances_Å": {"M–X": 2.13, "M–Y": 2.13, "Y–H": 2.54, "X–H": 0.97}, "Bader_charges": {"M": 3.19, "X": -1.45, "Y": -0.75, "H": 0.64}, "gap_at_Γ_eV": {"r²SCAN+rVV10": 5.72, "PBE0-D3(BJ)": 7.59}}, "products": {"distances_Å": {"M–X": 3.3, "M–Y": 2.03, "Y–H": 2.62, "X–H": 0.97}, "Bader_charges": {"M": 3.2, "X": -1.46, "Y": -0.74, "H": 0.65}, "Y's_neighbours_Å": "Si 2.03", "gap_at_Γ_eV": {"r²SCAN+rVV10": 5.99, "PBE0-D3(BJ)": 8.02}}, "atoms_about_M_at_the_top_Å": "Si(M) 0.00 0.00 0.00; O 0.57 -1.29 0.80; O -1.44 0.09 0.78; O -0.55 -0.31 -1.53; Cl(Y) 1.94 0.70 -0.54; O(X) -0.29 2.10 0.18; H(H) 0.20 2.55 -0.53; H -0.26 1.00 -2.59; O 0.23 1.47 2.72; Si 0.02 2.71 1.72; O -0.27 1.77 -3.19; O 1.41 3.49 1.64; O -1.17 3.73 2.09", "rates": {"25 °C": {"log10_prefactor_per_s": 10.0, "log10_rate_once_there_per_s": -9.7, "log10_rate_at_1_bar_per_s": -9.7, "its_range_over_the_methods": [-12.7, -7.6], "free_energy_of_reaction_eV": 0.89}, "400 °C": {"log10_prefactor_per_s": 10.5, "log10_rate_once_there_per_s": 1.8, "log10_rate_at_1_bar_per_s": -1.0, "its_range_over_the_methods": [-2.9, -0.4], "free_energy_of_reaction_eV": 1.44}, "900 °C": {"log10_prefactor_per_s": 10.7, "log10_rate_once_there_per_s": 5.7, "log10_rate_at_1_bar_per_s": 1.7, "its_range_over_the_methods": [0.6, 2.1], "free_energy_of_reaction_eV": 2.14}}}, "doubts": ["Some of these results are doubtful; see the notes after them."], "notes_on_the_results": {"doubts": ["The path's stretches weren't all joined by saddles' own descents, so it may have a further hump."]}}, {"cell": 3, "atoms_M_and_X": [4, 85], "chosen_for": "low products", "outcome": "The path has one saddle. The barrier counts from another minimum of the molecule's, which lies 0.18 eV under the path's start.", "over_the_free_gas_and_the_bare_film_eV": {"before the top": {"r²SCAN+rVV10": -0.4, "r²SCAN": -0.12, "rev-vdW-DF2": -0.31, "PBE0-D3(BJ)": -0.36}, "top": {"r²SCAN+rVV10": 1.07, "r²SCAN": 1.36, "rev-vdW-DF2": 1.09, "PBE0-D3(BJ)": 1.12}, "products": {"r²SCAN+rVV10": -0.24, "r²SCAN": 0.03, "rev-vdW-DF2": -0.28, "PBE0-D3(BJ)": -0.21}}, "barrier_eV": {"r²SCAN+rVV10": 1.47, "r²SCAN": 1.48, "rev-vdW-DF2": 1.4, "PBE0-D3(BJ)": 1.49}, "r²SCAN+rVV10": {"zero-point_energies_to_add_eV": {"before the top": 0.06, "top": 0.06, "products": 0.14}, "top's_imaginary_wavenumber_with_the_rest_of_the_film_held_per_cm": 57, "bare_film": {"M's_neighbours_Å": "O 1.59, O 1.61, O 1.62, O 1.64", "X's_neighbours_Å": "Si 1.61, Si 1.62", "angles_at_X_from_M_degrees": [141], "distances_Å": {"M–X": 1.61}, "Bader_charges": {"M": 3.27, "X": -1.64}, "gap_at_Γ_eV": {"r²SCAN+rVV10": 6.12, "PBE0-D3(BJ)": 8.18}}, "before the top": {"distances_Å": {"M–X": 1.61, "M–Y": 3.53, "Y–H": 1.31, "X–H": 4.43}, "Bader_charges": {"M": 3.27, "X": -1.64, "Y": -0.41, "H": 0.39}, "Y's_neighbours_Å": "H 1.31", "gap_at_Γ_eV": {"r²SCAN+rVV10": 5.58, "PBE0-D3(BJ)": 7.4}}, "top": {"distances_Å": {"M–X": 1.8, "M–Y": 2.52, "Y–H": 1.79, "X–H": 1.06}, "Bader_charges": {"M": 3.22, "X": -1.56, "Y": -0.69, "H": 0.65}, "gap_at_Γ_eV": {"r²SCAN+rVV10": 5.07, "PBE0-D3(BJ)": 6.84}}, "products": {"distances_Å": {"M–X": 3.15, "M–Y": 2.03, "Y–H": 3.11, "X–H": 0.97}, "Bader_charges": {"M": 3.2, "X": -1.49, "Y": -0.76, "H": 0.67}, "Y's_neighbours_Å": "Si 2.03", "gap_at_Γ_eV": {"r²SCAN+rVV10": 5.97, "PBE0-D3(BJ)": 8.03}}, "atoms_about_M_at_the_top_Å": "Si(M) 0.00 0.00 0.00; O -0.10 0.10 -1.59; O 1.47 0.35 0.60; O 0.01 -1.63 0.38; O(X) -1.69 0.24 0.55; H(H) -1.67 1.30 0.49; Cl(Y) -0.34 2.48 0.29; Si 0.67 -2.20 1.75; Si -2.85 -0.48 1.55; O -2.83 -2.05 1.28; O -2.35 -0.13 3.03; O -3.30 2.25 -0.71; O -4.29 0.18 1.25; O -3.15 3.70 1.50", "rates": {"25 °C": {"log10_prefactor_per_s": 12.2, "log10_rate_once_there_per_s": -12.7, "log10_rate_at_1_bar_per_s": -13.8, "its_range_over_the_methods": [-18.6, -13.8], "free_energy_of_reaction_eV": 0.33}, "400 °C": {"log10_prefactor_per_s": 12.1, "log10_rate_once_there_per_s": 1.1, "log10_rate_at_1_bar_per_s": -3.2, "its_range_over_the_methods": [-5.4, -3.2], "free_energy_of_reaction_eV": 0.91}, "900 °C": {"log10_prefactor_per_s": 12.1, "log10_rate_once_there_per_s": 5.8, "log10_rate_at_1_bar_per_s": 0.5, "its_range_over_the_methods": [-0.8, 0.5], "free_energy_of_reaction_eV": 1.64}}}}], "run_times": ["r²SCAN+rVV10 relaxation of the film alone, in VASP, 3 runs (117 atoms): 204 to 357 s each on 16 vCPUs (AMD EPYC, Intel Xeon).", "a search for the reaction's paths with the learned potential PET-MAD and D3(BJ), 3 runs (119 atoms): 3,691 to 10,176 s each on 8 vCPUs (AMD EPYC, Intel Xeon).", "r²SCAN+rVV10 search for the saddle and its two sides, in VASP, with the learned potential PET-MAD choosing the steps, 6 runs (119 atoms): 1,899 to 3,939 s each on 16 vCPUs (AMD EPYC, Intel Xeon).", "r²SCAN+rVV10 relaxation of the products, in VASP, with the learned potential PET-MAD choosing the steps, 6 runs (119 atoms): 142 to 390 s each on 16 vCPUs (AMD EPYC, Intel Xeon).", "r²SCAN+rVV10 relaxation of the film once the gas is taken out, in VASP, with the learned potential PET-MAD choosing the steps, 6 runs (117 atoms): 180 to 662 s each on 16 vCPUs (AMD EPYC, Intel Xeon).", "a search for the molecule's other poses with the learned potential PET-MAD and D3(BJ), 6 runs (119 atoms): 58 to 82 s each on 4 vCPUs (AMD EPYC, Intel Xeon).", "single points in r²SCAN+rVV10, then rev-vdW-DF2, then r²SCAN, then PBE0-D3(BJ), in VASP, 22 runs (2 to 119 atoms): 176 to 2,296 s each on 16 vCPUs (AMD EPYC, Intel Xeon).", "r²SCAN+rVV10 vibrations of the reacting atoms, by finite differences, in VASP, 24 runs (117 to 119 atoms): 670 to 2,818 s each on 16 vCPUs (AMD EPYC, Intel Xeon).", "r²SCAN+rVV10 single points with no spin, opposed spins and as a triplet, in VASP, 12 runs (119 atoms): 578 to 1,795 s each on 16 vCPUs (AMD EPYC, Intel Xeon).", "r²SCAN+rVV10 relaxation of the intact molecule, in VASP, with the learned potential PET-MAD choosing the steps (119 atoms): 102 s on 16 vCPUs (AMD EPYC).", "r²SCAN+rVV10 relaxation and vibrations of the free gas, in VASP (2 atoms): 303 s on 16 vCPUs (Intel Xeon)."]}